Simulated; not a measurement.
{"formula": "Sr2CaCl6", "space_group": "P4_2/mnm", "property": "band gap", "method": {"name": "HSE06, without phonons or spin–orbit coupling, but for the values that name the coupling", "program": "dft"}, "structure": {"cell": {"a": 6.568, "c": 13.038}, "sites": [["Sr", "4e", 0, 0, 0.3334], ["Ca", "2a", 0, 0, 0], ["Cl", "4f", 0.2949, 0.2949, 0], ["Cl", "8j", 0.308, 0.308, 0.3407]], "relaxed_in": "r²SCAN+rVV10", "starting_structure": "a calculated one from the Alexandria database"}, "values": {"band_gap_eV": 6.74, "gap_type": "direct", "valence_top_at": "Γ", "conduction_bottom_at": "Γ", "least_direct_gap_eV": 6.74, "band_gap_with_spin_orbit_eV": 6.73}, "ground_state": {"method": "r²SCAN+rVV10", "program": "dft", "energy_above_hull_meV_per_atom": 60, "band_gap_eV": 5.94, "magnetic_order": "none"}, "notes_on_the_results": {"notes": ["The gap with spin–orbit coupling is HSE06's, less the 0.01 eV that the coupling takes from the gap in r²SCAN on this structure."], "on_the_method": {"known_error": "In our tests on 19 halides to which it gave over 6 eV, HSE06 was 2 eV narrower than the measured gap on average."}}, "run_times": {"this_property": ["HSE06 single point with band energies (18 atoms, 8 k-points, bands at 3 k-points): 18 s on 16 vCPUs (Intel Xeon).", "r²SCAN single point, 2 runs (18 atoms): 24 s (64 k-points) and 28 s (16 k-points) on 4 vCPUs (Intel Xeon).", "r²SCAN single point with band energies (18 atoms, 16 k-points, bands at 30 k-points): 20 s on 16 vCPUs (Intel Xeon).", "r²SCAN single point with band energies (18 atoms, 16 k-points, bands at 3 k-points): 14 s on 4 vCPUs (Intel Xeon).", "r²SCAN+SOC single point with band energies (18 atoms, 16 k-points, with a search for the band edges over many further k-points): 97 s on 16 vCPUs (Intel Xeon).", "Together these used 40 vCPU-minutes.", "Of these, the runs added for a study of the band edges with spin–orbit coupling (methods run: r²SCAN, r²SCAN+SOC) used 36 vCPU-minutes.", "A calculation may also rest on runs that weren't added for it."]}}